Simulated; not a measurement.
{"formula": "Pd7InP2Te2", "space_group": "I4/mmm", "property": "plasma frequency and Fermi velocity", "method": {"name": "r²SCAN", "program": "The DFT code and BoltzTraP2 26.3.1", "known_error": "In our tests on 28 metals, its plasma frequencies missed the measured ones by 13% in the median and were mostly too high, most of all in the magnets Fe and FeSn, at 1.7 and 2.6 times the measured."}, "notes": ["BoltzTraP2 interpolated the bands from 245 irreducible k-points. The sums over the Fermi surface are at 300 K, without spin–orbit coupling. The plasma frequency is Drude's, unscreened. All electrons are taken to have one mean free path λ, which isn't calculated. Correlations that make electrons heavier are left out."], "structure": {"cell": {"a": 3.937, "c": 28.7}, "sites": [["Pd", "2a", 0, 0, 0], ["Pd", "4e", 0, 0, 0.198], ["Pd", "8g", 0, 0.5, 0.0738], ["In", "2b", 0, 0, 0.5], ["P", "4e", 0, 0, 0.1176], ["Te", "4e", 0, 0, 0.2929]], "relaxed_in": "r²SCAN", "starting_structure": "a calculated one from the Alexandria database"}, "values": {"plasma_frequency_eV": 4.77, "rms_fermi_velocity_1e5_m_per_s": 7.74, "resistivity_times_mean_free_path_1e-16_ohm_m2": 18.1, "lowest_plasma_frequency_eV": 1.84, "highest_plasma_frequency_eV": 5.7, "resistivity_times_mean_free_path_along_best_axis_1e-16_ohm_m2": 13.3, "resistivity_times_mean_free_path_along_worst_axis_1e-16_ohm_m2": 67.0}, "ground_state": {"method": "r²SCAN", "program": "dft", "energy_above_hull_meV_per_atom": 49, "magnetic_order": "none"}, "notes_on_the_results": {"notes": ["The plasma frequency is 5.70 eV in the ab plane and 1.84 along c, with a root mean square of 4.77. On their own k-mesh, these sums have 0.27 states per eV and atom at the Fermi level.", "The resistivity times λ is 13.3 × 10⁻¹⁶ Ω m² in the ab plane and 67.0 along c, with a harmonic mean of 18.1."]}, "run_times": {"this_property": ["r²SCAN single point with band energies (12 atoms, 200 k-points, bands at 45 k-points): 29 s on 4 vCPUs (Intel Xeon).", "r²SCAN single point with band energies, 4 runs (12 atoms, 200 k-points): from 9 s (bands at 119 k-points) to 16 s (bands at 320 k-points) on 16 vCPUs (AMD EPYC), summing to 54 s.", "BoltzTraP2, band interpolation and Boltzmann transport, 3 runs (12 atoms, 9 bands): from 8 s (45 irreducible k-points) to 10 s (119 irreducible k-points) on 4 vCPUs (AMD EPYC), summing to 26 s.", "Together these used 18 vCPU-minutes."]}}